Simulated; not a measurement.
{"formula": "BiPaS3", "space_group": "P2_1/m", "property": "spin–orbit splittings at the band edges", "method": {"name": "r²SCAN with spin–orbit coupling", "program": "dft", "known_error": "In our tests on 11 semiconductors with no atom heavier than tellurium, r²SCAN's split-off energies were typically 5% under the measured ones (in Carrier and Wei, arXiv:cond-mat/0403409), while its gaps are usually too narrow, and its spin splittings have had only one test against measurement (Sakano et al., arXiv:1205.3005)."}, "notes": ["The bands, and so the gap, were made self-consistent with spin–orbit coupling, with no atom moved.", "The remaining notes are on the crystal's structure and ground state.", "Few compounds of Pa have been made, so a missing competing phase is likelier than usual.", "Without spin–orbit coupling, the gap in r²SCAN+rVV10 of a compound of Pb, Bi or Po can be far wider than the real one, as it is in PbTe and Bi₂Te₃."], "values": {"r²SCAN_gap_without_the_coupling_eV": 0.06, "r²SCAN_gap_with_the_coupling_eV": 0.0}, "structure": {"cell": {"a": 7.406, "b": 3.953, "c": 8.869, "beta": 108.54}, "sites": [["Bi", "2e", 0.1591, 0.25, 0.0684], ["Pa", "2e", 0.7153, 0.25, 0.4004], ["S", "2e", 0.0935, 0.25, 0.3946], ["S", "2e", 0.2838, 0.25, 0.8205], ["S", "2e", 0.5588, 0.25, 0.6457]], "relaxed_in": "r²SCAN+rVV10", "starting_structure": "a calculated one from the Alexandria database"}, "ground_state": {"method": "r²SCAN+rVV10", "program": "dft", "energy_above_hull_meV_per_atom": 44, "magnetic_order": "none"}, "notes_on_the_results": {"notes": ["With the coupling any gap is under 0.05 eV in this functional, so there are no band edges to tell of.", "The remaining notes are on the crystal's structure and ground state.", "Spin–orbit coupling takes the ground state's density of states at the Fermi level from 0.00 to 0.95 per eV per atom."]}, "run_times": {"this_property": ["r²SCAN single point (10 atoms, 36 k-points): 8 s on 4 vCPUs (Intel Xeon).", "r²SCAN single point (10 atoms, 378 k-points): 11 s on 16 vCPUs (Intel Xeon).", "r²SCAN single point with band energies, 2 runs (10 atoms, 168 k-points): 9 s (bands at 45 k-points) and 10 s (bands at 271 k-points) on 16 vCPUs.", "r²SCAN single point with band energies (10 atoms, 168 k-points, bands at 15 k-points): 25 s on 4 vCPUs (Intel Xeon).", "r²SCAN+SOC single point with band energies (10 atoms, 120 k-points, with a search for the band edges over many further k-points): 32 s on 16 vCPUs (Intel Xeon).", "Together these used 19 vCPU-minutes."]}}